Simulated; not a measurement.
{"formula": "Ba2YNbO6", "space_group": "Fm-3m", "property": "spin–orbit splittings at the band edges", "method": {"name": "r²SCAN with spin–orbit coupling", "program": "dft", "known_error": "In our tests on 11 semiconductors with no atom heavier than tellurium, r²SCAN's split-off energies were typically 5% under the measured ones (in Carrier and Wei, arXiv:cond-mat/0403409), while its gaps are usually too narrow, and its spin splittings have had only one test against measurement (Sakano et al., arXiv:1205.3005)."}, "notes": ["The bands, and so the gap, were made self-consistent with spin–orbit coupling, with no atom moved.", "The crystal has an inversion, which with time reversal keeps every level twofold, so no band's spins are split.", "The remaining notes are on the crystal's structure and ground state.", "In a wide-gap oxide of Ti, V, Nb, Ta, Mo or W, the gap in r²SCAN is typically 0 to 15% below the measured edge of absorption, by our tests."], "structure": {"cell": {"a": 8.46}, "sites": [["Ba", "8c", 0.25, 0.25, 0.25], ["Y", "4a", 0, 0, 0], ["Nb", "4b", 0.5, 0.5, 0.5], ["O", "24e", 0.2641, 0, 0]], "relaxed_in": "r²SCAN", "starting_structure": "a measured one from the Crystallography Open Database"}, "values": {"r²SCAN_gap_without_the_coupling_eV": 3.53, "r²SCAN_gap_with_the_coupling_eV": 3.51, "valence_top_at": "Γ", "conduction_bottom_at": "Γ", "valence_spin_splitting_meV": 0, "valence_spin_splitting_coefficient_α_eV_Å": 0, "conduction_split_off_energy_eV": 0.069, "conduction_spin_splitting_meV": 0, "conduction_spin_splitting_coefficient_α_eV_Å": 0}, "measured": ["Measured: band gap 3.8 eV (powder, diffuse reflectance)."], "ground_state": {"method": "r²SCAN", "program": "dft", "energy_above_hull_meV_per_atom": 0, "magnetic_order": "none"}, "notes_on_the_results": {"notes": ["Without the coupling, the valence edge at Γ is a threefold level. With it, the second pair of levels there lies under 1 meV lower than the first, and the third 17 meV lower. The closest fit to one threefold level has a split-off energy of 17 meV. That doesn't count as a value, since without the coupling another level lies only 260 meV beyond it, and may be among those pairs.", "Without the coupling, the conduction edge at Γ is a threefold level. With it, the edge there is fourfold, counting spins, and a twofold level lies 69 meV higher, which is the split-off energy."]}, "run_times": {"this_property": ["r²SCAN+SOC single point with band energies (10 atoms, 4×4×4 k-mesh, with a search for the band edges): 14 s on 16 vCPUs (AMD EPYC)."]}}